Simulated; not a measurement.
{"formula": "Co4Sn5", "space_group": "P2_1/m", "property": "Mössbauer parameters", "of": {"nucleus": "119Sn"}, "method": {"name": "r²SCAN", "program": "dft", "known_error": "In our tests its isomer shifts missed 27 measured ones by 0.12 mm/s on average, and its splittings were typically a quarter off, and too large for tin(II)."}, "notes": ["The parameters are for atoms at rest. Velocities are for the γ ray of 23.87 keV. The splitting has the sign of eQVzz, for the excited level's tabulated quadrupole moment Q of −132 mb (Stone, IAEA, INDC(NDS)-0833, 2021). A site's number counts its element's sites in the structure's order.", "The hyperfine field rests on the calculated magnetic order, leaves out its orbital and dipolar parts, and isn't given as a value. At Sb in Pd₂MnSb it was 15% too large (Phys. Rev. C 13, OSTI 7362589).", "The isomer shift is against CaSnO₃ or SnO₂, from the density at the nucleus by a straight line that is fitted to the measured shifts of 27 sites. How well it ranks similar crystals hasn't been tested.", "Spin–orbit coupling is left out, which can move the gradients at and beside Sn. In our tests it moved some heavy elements' by next to nothing, and Bi's in Bi₂Se₃ by over half.", "The gradients are those of the magnetic state, whose order, uneven filling of the orbitals or slight distortion can give a site a gradient or an asymmetry that the structure's symmetry forbids.", "Where the asymmetry is near 1, the signs and Vzz's axis say little.", "The remaining notes are on the crystal's structure and ground state.", "r²SCAN puts the magnetic metals Cr, Fe and Co too low in energy beside many of their compounds, so one that has been made can seem unstable, most of all where that element is among its competing phases. r²SCAN puts grey tin, the reference for Sn, about 0.1 eV per atom too far below white tin, the metal (against the real difference in Mehl et al., arXiv:2010.07168). So a metal's formation energy can be about 0.1 eV too high for each Sn atom, as our fit to measured intermetallics also finds, with a wide scatter. That changes its energy above the hull only where elemental Sn is a competing phase.", "r²SCAN can give a metal moments that are too large, or that the real one lacks, and can choose the wrong order."], "caution": "The crystal's structure or ground state is in some doubt; see the notes after the results.", "values": {"sites": {"Sn1": {"isomer_shift_mm_per_s": 1.83, "quadrupole_splitting_mm_per_s": -1.41, "Vzz_1e21_V_per_m2": 15.3, "asymmetry": 0.86, "Vzz_axis": "at 61° to its shortest bond (to Co)", "contact_hyperfine_field_T": null}, "Sn2": {"isomer_shift_mm_per_s": 1.88, "quadrupole_splitting_mm_per_s": 1.47, "Vzz_1e21_V_per_m2": 15.4, "asymmetry": 0.97, "contact_hyperfine_field_T": null}, "Sn3": {"isomer_shift_mm_per_s": 1.79, "quadrupole_splitting_mm_per_s": 0.49, "Vzz_1e21_V_per_m2": -5.38, "asymmetry": 0.77, "Vzz_axis": "towards a neighbouring Sn", "contact_hyperfine_field_T": null}, "Sn4": {"isomer_shift_mm_per_s": 1.9, "quadrupole_splitting_mm_per_s": -1.89, "Vzz_1e21_V_per_m2": 22.8, "asymmetry": 0.09, "Vzz_axis": "at 66° to its shortest bond (to Co)", "contact_hyperfine_field_T": null}, "Sn5": {"isomer_shift_mm_per_s": 1.78, "quadrupole_splitting_mm_per_s": -1.04, "Vzz_1e21_V_per_m2": 12.1, "asymmetry": 0.49, "Vzz_axis": "at 86° to its shortest bond (to Co)", "contact_hyperfine_field_T": null}}, "mean_isomer_shift_mm_per_s": 1.83}, "structure": {"cell": {"a": 6.31, "b": 3.914, "c": 13.261, "beta": 101.43}, "sites": [["Co", "2e", 0.1136, 0.25, 0.2751], ["Co", "2e", 0.2095, 0.25, 0.0566], ["Co", "2e", 0.2467, 0.25, 0.7239], ["Co", "2e", 0.2958, 0.25, 0.506], ["Sn", "2e", -0.0048, 0.25, 0.8614], ["Sn", "2e", 0.4826, 0.25, 0.2372], ["Sn", "2e", 0.4834, 0.25, 0.9192], ["Sn", "2e", 0.6803, 0.25, 0.6202], ["Sn", "2e", 0.8814, 0.25, 0.4078]], "relaxed_in": "r²SCAN", "starting_structure": "a guess, made by putting other elements into a known structure and scaling its cell"}, "ground_state": {"method": "r²SCAN", "program": "dft", "energy_above_hull_meV_per_atom": 235, "magnetic_order": "antiferromagnetic"}, "notes_on_the_results": {"notes": ["At Sn1 the calculation gives a contact hyperfine field of size 2.2 T.", "At Sn2 the asymmetry is so near 1 that the quadrupole splitting and Vzz have no sign.", "At Sn2 the calculation gives a contact hyperfine field of size 5.7 T.", "At Sn3 the calculation gives a contact hyperfine field of size 3.5 T.", "At Sn4 the calculation gives a contact hyperfine field of size 5.7 T.", "At Sn5 the calculation gives a contact hyperfine field of size 2.0 T.", "By Löwdin's projections, Sn1's valence shell holds 1.51 s and 2.85 p electrons, of which the p orbital along the axis of Vzz holds 0.80 electrons, and the two across it 1.02 each on average; Sn2's valence shell holds 1.40 s and 2.72 p electrons, of which the p orbital along the axis of Vzz holds 1.02 electrons, and the two across it 0.85 each on average; Sn4's valence shell holds 1.48 s and 2.77 p electrons, of which the p orbital along the axis of Vzz holds 0.77 electrons, and the two across it 1.00 each on average. These counts move charge from anions to cations, so they compare only between sites with like neighbours, and to about 0.03 electron. In our tests such counts followed large changes of a gradient, but not always those of about 10%. In a few test crystals an s electron was worth about +3.6 mm/s of shift, and a p electron −0.4.", "The remaining notes are on the crystal's structure and ground state.", "In its magnetic order, a distortion strains the crystal by up to 0.4% and shifts atoms by up to 0.01 Å, which is averaged out in the structure that is given."]}, "run_times": {"this_property": ["r²SCAN single point with electric field gradients (36 atoms, 192 k-points, spin-polarised): 12 min on 32 vCPUs (AMD EPYC).", "r²SCAN single point with electric field gradients (36 atoms, 96 k-points, spin-polarised): 11 min on 16 vCPUs (AMD EPYC).", "r²SCAN single point (36 atoms, 162 k-points, spin-polarised): 31 min on 16 vCPUs (AMD EPYC).", "Together these used 18 vCPU-hours."]}}